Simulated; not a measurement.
{"formula": "RbH2PO4", "space_group": "I-42d", "property": "relaxed structure and ground state", "method": {"name": "HSEsol", "program": "dft", "in_general": "The crystal is relaxed with density functional theory in a plane-wave PAW code, using HSEsol, a hybrid of PBEsol with a quarter of exact exchange at short range, with spin. DFT starts from a learned potential's guess (PET-MAD or PET-OMat) where that lies near the starting structure, and from the starting structure too where the guess goes far. A few collinear magnetic orders are tried wherever a moment survives, and the relaxation keeps the starting symmetry unless such an order lowers it. All this is at 0 K, for perfectly ordered crystals, without zero-point energy, spin–orbit coupling, a Hubbard U or long-range dispersion forces. Here r²SCAN relaxes each crystal first and searches its magnetic orders. HSEsol then relaxes it again on a coarser k-mesh, and its energy is corrected to the usual mesh by the change that r²SCAN shows between the two. In HSE06, where we tested it, that leaves an error of about 2 meV per atom in an insulator, and up to 20 in a metal. Where both functionals give a crystal no moments and a gap of over 0.15 eV, and r²SCAN shows that the coarser mesh displaces its structure, that is corrected in the same way.", "caveats": ["HSEsol keeps HSE06's screening length, which HSE06's authors chose partly by its agreement with 13 solids' measured band gaps, and this crystal may have been among them.", "In the real crystal, the H of each of the shortest hydrogen bonds lies in one of two places at random. Here it lies midway between them."]}, "structure": {"cell": {"a": 7.546, "c": 7.202}, "sites": [["Rb", "4a", 0, 0, 0], ["H", "8d", 0.3646, 0.25, 0.125], ["P", "4b", 0, 0, 0.5], ["O", "16e", 0.0921, 0.6394, 0.8717]], "relaxed_in": "HSEsol", "starting_structure": "a calculated one from the Materials Project", "before_relaxation": {"space_group": "I-42d", "cell": {"a": 7.63, "c": 7.481}, "sites": [["Rb", "4a", 0, 0, 0], ["H", "8d", 0.3651, 0.25, 0.125], ["P", "4b", 0, 0, 0.5], ["O", "16e", 0.0918, 0.6406, 0.8681]]}}, "values": {"volume_Å3_per_atom": 12.82, "density_g_per_cm3": 2.95, "formation_energy_eV_per_atom": -1.977, "band_gap_eV": 7.33, "least_direct_gap_eV": 7.36, "magnetic_order": "none"}, "notes_on_the_results": {"notes": ["Relaxed RbH₂PO₄: space group I-42d, 16 atoms in the primitive cell, 12.82 Å³ per atom, 2.95 g/cm³", "Neighbours: Rb has 8 O (4 at 2.96 and 4 at 3.00 Å). H has 2 O at 1.19 Å (177° apart). P has 4 O at 1.54 Å. O has 1 H at 1.19 Å, 1 P at 1.54 Å and 2 Rb at 2.96 and 3.00 Å.", "Formation energy: −1.977 eV per atom, from bcc Rb (space group Im-3m), H₂ molecules, black P (space group Cmce; measured enthalpies start from red P or else from white P, which lies higher) and O₂ molecules.", "Magnetism: no moments.", "r²SCAN had relaxed the crystal to 13.00 Å³ per atom.", "Band gap (HSEsol): 7.33 eV, indirect, from a point near k = (0.25, 0.25, 0) to Γ. At their nearest, the two edges' k-points lie 0.30 Å⁻¹ apart. The least direct gap is 7.36 eV, at Γ. On this structure r²SCAN's gap is 6.28 eV, and its least direct gap is 6.31 eV. Here k is in the reciprocal axes of the conventional cell."]}, "run_times": {"this_calculation": ["The learned potential PET-MAD, first guess at the structure, which DFT may not use (16 atoms): 11 s on 4 vCPUs (AMD EPYC).", "r²SCAN single point, 4 runs (16 atoms): from 4 s (3×3×3 k-mesh) to 17 s (192 k-points) on 4 vCPUs, summing to 46 s.", "r²SCAN relaxation (16 atoms, 45 k-points, 5 steps): 31 s on 4 vCPUs (Intel Xeon).", "HSEsol relaxation (16 atoms, 3×3×3 k-mesh, 6 steps): 52 s on 16 vCPUs (AMD EPYC).", "r²SCAN single point with band energies, 2 runs (16 atoms, 45 k-points): 8 s (bands at 10 k-points) and 17 s (bands at 36 k-points) on 4 vCPUs (Intel Xeon).", "HSEsol single point with band energies (16 atoms, 3×3×3 k-mesh, bands at 1 k-point): 18 s on 16 vCPUs (Intel Xeon).", "Together these used 26 vCPU-minutes."]}}